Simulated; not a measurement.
{"formula": "BaFe4InO7", "space_group": "P2_1", "property": "surface energy and band edges", "of": {"face": "(0 1 1)", "terminations": ["Fe, with 4 Fe at 0.18 Å, Fe at 0.34 Å and 2 O at 0.56 Å beneath it as cut", "Ba2O6, with 2 Fe at 0.57 Å beneath it as cut"]}, "method": {"name": "r²SCAN+U (U = 2.5 eV on Fe) on a slab", "program": "dft"}, "notes": ["The slab's two sides differ, so its energy and stress are their means, and any pair of numbers is in the order of the terminations.", "With a U, the d or f electrons at a face may have several states, and no other was sought.", "The slab is bare and stoichiometric. A learned potential (PET-OMat) chose its cut.", "The remaining notes are on the crystal's structure and ground state.", "In our tests on oxides, the gap in r²SCAN with a U missed measured ones by 0.5 eV on average, and was about as often too wide as too narrow.", "r²SCAN+U can choose the wrong magnetic order, or give one to a crystal that really has none.", "With a U, an order of the d orbitals can distort a crystal far more than it really does."], "caution": "Some of these results are doubtful; see the notes after them.", "structure": {"cell": {"a": 6.211, "b": 8.991, "c": 6.247, "beta": 90.75}, "sites": [["Ba", "2a", 0.2363, 0, 0.271], ["Fe", "2a", 0.0023, 0.8733, 0.758], ["Fe", "2a", 0.2441, 0.6266, 0.9932], ["Fe", "2a", 0.2646, 0.6269, 0.5052], ["Fe", "2a", 0.4774, 0.8704, 0.7836], ["In", "2a", 0.2495, 0.2472, 0.7424], ["O", "2a", 0.0285, 0.7572, 0.4761], ["O", "2a", 0.0565, 0.2245, 0.0253], ["O", "2a", 0.2264, 0.4961, 0.7418], ["O", "2a", 0.2456, 0.0065, 0.7157], ["O", "2a", 0.2622, 0.5044, 0.2616], ["O", "2a", 0.4615, 0.7773, 0.0614], ["O", "2a", 0.4673, 0.2286, 0.466]], "relaxed_in": "r²SCAN+U (U = 2.5 eV on Fe)", "starting_structure": "a calculated one from the Materials Cloud three-dimensional crystals database, as copied in the data set Massive Atomic Diversity", "slab": {"atoms": 78, "thickness_A": 15.4, "surface_cell": {"a": 6.21, "b": 10.95, "gamma": 89.6}}}, "values": {"mean_surface_energy_J_per_m2": null, "ionisation_energy_eV": null, "electron_affinity_eV": null}, "ground_state": {"method": "r²SCAN+U", "program": "dft", "energy_above_hull_meV_per_atom": 41, "magnetic_order": "ferrimagnetic"}, "notes_on_the_results": {"notes": ["Those differ slightly, which adds to the error of any difference between the runs, and can by itself fail a check.", "As cut, the slab has an electric field inside, from a polar cut or from charge that passes between its sides, and it wasn't relaxed. Another termination of this face needn't have one. Such a field tilts a slab's levels, and makes its energy depend on its thickness. So its figures are unreliable, and none is given as a value.", "The cut breaks 8.8 Fe–O (1.91 to 2.06 Å) and 5.9 Ba–O (2.76 to 3.26 Å) bonds per nm², besides 1.5 Ba–O (3.47 Å) contacts, for the two new faces together.", "The remaining notes are on the crystal's structure and ground state.", "The crystal's relaxation began in space group F-43m with 13 atoms in the primitive cell, and didn't keep that symmetry.", "The lowest calculated mixture of competing phases rests on the fitted energy of Fe, with which that metal's compounds are usually off by 0.1 eV for each of its atoms, and seldom by over 0.3. Alloys and other metal-rich compounds of Fe are left out in r²SCAN+U, and one of them might lower the mixture."], "on_the_method": {"known_error": "None applies, since it gives no value."}}, "run_times": {"this_property": ["The learned potential PET-OMat, first guess at the structure, which DFT may not use (26 atoms): 8 s on 4 vCPUs (AMD EPYC).", "The learned potential PET-OMat, screening and relaxations of candidate slabs, 4 runs: from 62 s (at most 96 atoms, 1 face) to 4.7 min (at most 96 atoms, 11 faces) on 16 vCPUs (Intel Xeon), summing to 9.3 min.", "r²SCAN+U single point, with its SCF unconverged, 4 runs (spin-polarised, cell with vacuum): from 37 min (104 atoms, 8 k-points) to 76 min (78 atoms, 45 k-points) on 32 vCPUs, summing to 3.6 h.", "r²SCAN+U single point, with its SCF unconverged, 2 runs (78 atoms, 8 k-points, spin-polarised, cell with vacuum): 27 to 54 min each on 16 vCPUs (Intel Xeon).", "r²SCAN+U single point, out of memory, 2 runs (spin-polarised, cell with vacuum): 8 s (104 atoms, 8 k-points) and 14 s (78 atoms, 45 k-points) on 32 vCPUs.", "r²SCAN+U single point, out of memory (78 atoms, 8 k-points, spin-polarised, cell with vacuum): 10 s on 16 vCPUs (Intel Xeon).", "r²SCAN+U relaxation in a fixed cell, 5 runs (spin-polarised): from 46 s (26 atoms, 48 k-points, 7 steps) to 7.4 min (52 atoms, 6 k-points, cell with vacuum, 7 steps) on 16 vCPUs, summing to 18 min.", "r²SCAN+U single point, 9 runs (spin-polarised): from 13 s (26 atoms, 48 k-points) to 9.0 min (26 atoms, 585 k-points) on 16 vCPUs, summing to 18 min.", "r²SCAN+U single point with band energies, 2 runs (78 atoms, 12 k-points, bands at 20 k-points, spin-polarised, cell with vacuum): 2.7 to 7.9 min each on 16 vCPUs.", "r²SCAN+U single point with band energies (26 atoms, 24 k-points, bands at 1 k-point, spin-polarised): 56 s on 4 vCPUs (Intel Xeon).", "HSE06 single point with band energies, 2 runs (26 atoms, 24 k-points, bands at 1 k-point, spin-polarised): 1.7 to 4.6 min each on 16 vCPUs (Intel Xeon).", "PBEsol+U single point, 2 runs (26 atoms, 8 k-points, spin-polarised): 22 to 26 s each on 4 vCPUs (AMD EPYC).", "PBEsol+U search for the lowest filling of the orbitals (26 atoms, 8 k-points, spin-polarised, light settings): 4.1 min on 4 vCPUs (AMD EPYC).", "HSE06 single point, with its SCF unconverged, 2 runs (52 atoms, 4 k-points, spin-polarised, cell with vacuum): 5.9 to 8.6 min each on 16 vCPUs (AMD EPYC).", "HSE06 single point, 2 runs (52 atoms, 4 k-points, spin-polarised, cell with vacuum): 2.7 to 4.2 h each on 16 vCPUs (Intel Xeon).", "r²SCAN+U single point, 3 runs (78 atoms, spin-polarised, cell with vacuum): from 23 min (8 k-points) to 58 min (45 k-points) on 32 vCPUs, summing to 2.3 h.", "Together these used 340 vCPU-hours.", "These runs were for 5 cuts of its faces together."]}}